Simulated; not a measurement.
{"formula": "KAlSb4", "space_group": "Pnma", "property": "refractive index and optical absorption", "method": {"name": "r²SCAN+rVV10 by independent particles, moved to HSE06's gap, without excitons, local fields, phonons or spin–orbit coupling", "program": "dft", "known_error": "In our tests on 54 crystals with direct gaps over 1.2 eV, it missed the refractive index measured below the gap by 3% on average, while Abbe numbers were about a quarter too high, and absorption near the edge was often only half the measured."}, "notes": ["If p, d or f levels of Sb form a band edge, spin–orbit coupling mixes them, which can brighten a weak or forbidden transition, though not one that parity forbids, and can shrink the spread between polarisations.", "The remaining notes are on the crystal's structure and ground state.", "Without spin–orbit coupling, a narrow gap in r²SCAN+rVV10 of a compound of Sb, Te, Hg or Tl can be too wide as well as too narrow."], "caution": "Some of these results are doubtful; see the notes after them.", "structure": {"cell": {"a": 10.4, "b": 4.229, "c": 17.908}, "sites": [["K", "4c", 0.1797, 0.25, 0.0661], ["Al", "4c", 0.315, 0.25, 0.8689], ["Sb", "4c", 0.0344, 0.25, 0.5504], ["Sb", "4c", 0.3333, 0.25, 0.4005], ["Sb", "4c", 0.3818, 0.25, 0.7244], ["Sb", "4c", 0.4353, 0.25, 0.253]], "relaxed_in": "r²SCAN+rVV10", "starting_structure": "a calculated one from the Materials Project"}, "values": {"refractive_index_at_long_wavelengths": 3.43, "electronic_permittivity": 11.7, "refractive_index_at_589_nm": 4.25, "refractive_index_at_589_nm_by_polarisation": {"along a": 4.09, "along b": 4.6, "along c": 4.02}, "birefringence_at_long_wavelengths": 0.338, "birefringence_at_589_nm": 0.581, "abbe_number": null, "onset_of_direct_absorption_at_1_per_μm_eV": 0.82, "onset_above_band_gap_eV": 0.12, "onset_of_direct_absorption_at_10_per_μm_eV": 2.03, "direct_absorption_at_589_nm_per_μm": 12, "efficiency_of_an_ideal_solar_cell_0.5_μm_thick_by_direct_absorption_percent": 20.1}, "ground_state": {"method": "r²SCAN+rVV10", "program": "dft", "energy_above_hull_meV_per_atom": 0, "magnetic_order": "none"}, "notes_on_the_results": {"notes": ["Every transition is moved up by 0.21 eV, which makes the least direct gap 0.71 eV, as in HSE06. That is also its band gap.", "The transition across r²SCAN+rVV10's least direct gap, at Γ, is forbidden or nearly so: its Kane energy 2|p|²/m is under 0.01 eV. The first transition at that point whose mean Kane energy is 1 eV or more lies 0.14 eV higher.", "Some polarisation reaches 1 per μm at 0.80 eV, and at 1.37 eV all of them do, a spread of 0.56 eV. By axis, it is first reached at 0.80 eV along a, 1.26 eV along b and 1.37 eV along c.", "Up to 8 eV, the mean ε₂, smoothed by 0.1 eV, has a peak of 19 at 3.1 eV.", "Light of 589 nm lies above the direct gap, so the index there is the real part of a complex one, which we haven't tested and which can change fast with the wavelength. The mean index rises by 0.2236 from 656 to 486 nm, for an Abbe number of 14.5, which doesn't count, since the crystal absorbs at or near those wavelengths.", "Sunlight (AM1.5G) offers 60.3 mA/cm² above the band gap of 0.71 eV, of which a film 500 nm thick on a mirror, with no reflection at its front, absorbs 50.9. With only the radiative loss of a perfect absorber with that gap, a film's efficiency would be 20.1%.", "Spin–orbit coupling, which is left out, narrows the least direct gap by 0.08 eV, and may move the onsets by as much.", "The onsets share the error of HSE06's gap. In our tests on 27 semiconductors to which it gave under 1 eV, HSE06 missed the measured gap by 0.2 eV on average."]}, "run_times": {"this_property": ["HSE06 single point with band energies (24 atoms, 18 k-points, bands at 5 k-points): 51 s on 32 vCPUs (Intel Xeon).", "r²SCAN+rVV10 single point with independent-particle optics (24 atoms, 42 k-points, 279 bands, k·p interpolation between the k-points): 73 s on 16 vCPUs (AMD EPYC).", "r²SCAN+rVV10 single point with independent-particle optics (24 atoms, 42 k-points, 1 k-point for the optics, 39 empty bands): 65 s on 4 vCPUs (AMD EPYC 9R45).", "Together these used 51 vCPU-minutes."]}}